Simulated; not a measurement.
{"formula": "HfTaCAs", "space_group": "P-3m1", "property": "Bader charges", "method": {"name": "r²SCAN, with Bader's analysis of the density", "program": "our DFT code", "known_error": "In our tests on over 100 crystals, our DFT code's and VASP's mean charges of an element differed by 0.01 e in the median, and by about 0.3 e at most, in perchlorates, where our DFT code's match a calculation with all the electrons."}, "notes": ["Sites are numbered by element in the order of the structure's list, and are given only where an element's atoms differ by 0.05 e or more.", "A Bader charge is not an oxidation state: in a salt it's usually smaller, and in an alloy it also counts how the atoms share the space.", "Our own script averages the atoms' charges, and gives any maximum of the density on a bond between two like atoms of a non-metal or metalloid to those atoms.", "Electrons between the atoms, as in an electride, count as an atom's unless the density has a maximum there.", "The values leave out spin–orbit coupling."], "values": {"mean_charges_e": {"Hf": 1.8, "Ta": 1.63, "C": -2.12, "As": -1.31}, "charges_of_unlike_sites_e": {"C1": -2.23, "C2": -2.01}, "mean_basin_volumes_Å3": {"Hf": 12.5, "Ta": 12.5, "C": 13.2, "As": 21.4}}, "structure": {"cell": {"a": 3.368, "c": 12.135}, "sites": [["Hf", "2d", "1/3", "2/3", 0.1015], ["Ta", "2d", "1/3", "2/3", 0.4083], ["C", "1a", 0, 0, 0], ["C", "1b", 0, 0, 0.5], ["As", "2d", "1/3", "2/3", 0.7399]], "relaxed_in": "r²SCAN", "starting_structure": "a calculated one from the Open Quantum Materials Database"}, "ground_state": {"method": "r²SCAN", "program": "our DFT code", "energy_above_hull_meV_per_atom": 0, "magnetic_order": "none"}, "run_times": {"this_property": ["Our DFT code, r²SCAN single point with Bader charges (8 atoms, 900 k-points): 18 s on 4 vCPUs (AMD EPYC)."]}}